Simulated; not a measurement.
{"material": "amorphous Cu₅₉B₂₁Pd₁₃Zr₇", "family": "amorphous metals", "design": {"base": "Cu", "second": "Zr", "second_percent": 7, "third": "Pd", "third_percent": 13, "fourth": "B", "fourth_percent": 21}, "nominal_atomic_percent": {"B": 21.0, "Cu": 59.0, "Pd": 13.0, "Zr": 7.0}, "method": "One cell of this glass, which learned potentials quenched from the melt and DFT then relaxed. One cell's values scatter about the glass's. So fast a quench leaves more disorder than a real glass has, and the composition may really crystallise or unmix. VASP then calculated the cells in r²SCAN at one k-point, without spin. A cell counts as relaxed if no force is over 0.15 eV/Å. For the moduli, our DFT code relaxed the atoms of this cell further, to a tolerance of 0.01 eV/Å, in r²SCAN at one k-point, at VASP's volume and with spin treated as in VASP. Atoms moved by up to 0.56 Å, so the moduli are of a slightly different structure from the other values'. Our DFT code then relaxed the atoms again under each of six strains, at ±1%. A cell gives no moduli if an atom then moves by over 0.15 Å. One k-point is coarse for a metal, so a finer mesh could move the moduli either way. The moduli are Voigt's averages, an upper bound. Neighbours are counted within the mean of their solid-angle shells (but within 0.4 Å of the sum of their covalent radii for a pair of B or P with B, Si, P or Ge), and their means are over the atoms. The mean bond length averages each kind of bond's median. The formation energy is from the elements' crystals and molecules, whose runs had their own cutoff and k-meshes, with no correction.", "check_against_measurements": {"summary": "Against measurements on amorphous metals, this method's mean error, and its root-mean-square error in a change, were: density 3% high and 9% (31 cases); Young's modulus 9% low and 17% (58 cases, and 2 with no value). Over amorphous materials of all sorts, they were 1% high and 2% for 50 bond lengths, and 1% high and 13% for 53 coordination numbers. No formation energy or thermal conductivity was compared. Magnetisations were compared almost only for alloys rich in Fe, Co and Ni. The spins start parallel, so a dilute alloy can keep a moment here and really be no ferromagnet, as Co₄₅Y₅₅ did, with 0.12 T. Moduli for which DFT relaxed the atoms under strain, as here, weren't compared with measurements. In those that were, a learned potential proposed how the atoms shift, which relaxes them less fully, and so gives stiffer values. So this record's method is probably further below measured moduli, on average, than that comparison shows.", "properties": {"density": {"bar": "missed, with an error in a change of 9%, against a bar of 5.5% and 80% for predicting no change", "least_change_taken_as_resolved": "10%"}, "Young's modulus": {"bar": "unchecked", "least_change_taken_as_resolved": "22%"}}}, "atoms_in_the_cell": {"B": 21, "Cu": 59, "Pd": 13, "Zr": 7}, "density_g_per_cm3": 8.469, "youngs_modulus_gpa": 90.509, "mean_coordination": 11.64, "mean_bond_length_angstrom": 2.523, "formation_energy_ev_per_atom": -0.026, "bulk_modulus_gpa": 159.628, "shear_modulus_gpa": 32.198, "failures": [], "structure_from_the_learned_potential": {"cubic_cell_side_angstrom": 10.584, "positions_angstrom": {"B": [[9.164, 3.324, 3.067], [3.596, 7.866, 0.518], [1.316, 1.267, 8.059], [2.984, 2.755, 4.187], [8.356, 5.635, 9.458], [0.858, 0.892, 6.484], [5.368, 3.867, 7.989], [7.707, 5.916, 7.909], [2.411, 7.831, 9.661], [9.812, 6.6, 2.989], [6.324, 8.91, 3.0], [4.242, 2.696, 2.754], [4.579, 2.337, 4.516], [1.33, 7.342, 8.297], [0.133, 10.086, 1.26], [3.22, 5.931, 3.395], [1.123, 10.05, 2.826], [4.777, 8.834, 3.685], [1.325, 0.797, 1.783], [9.136, 3.178, 4.84], [8.778, 8.978, 5.335]], "Cu": [[2.431, 6.51, 1.588], [1.726, 7.17, 6.106], [5.094, 1.421, 1.007], [7.259, 0.024, 1.939], [8.365, 1.493, 3.875], [2.329, 9.492, 0.98], [7.463, 9.741, 6.882], [2.818, 2.124, 1.127], [7.448, 8.357, 1.172], [1.937, 4.493, 0.39], [4.553, 4.44, 4.019], [0.528, 2.736, 1.188], [0.422, 8.047, 2.057], [3.663, 6.07, 10.099], [5.773, 5.6, 8.985], [10.246, 7.621, 4.767], [5.931, 5.936, 6.685], [10.013, 5.035, 4.706], [9.806, 5.9, 7.49], [7.717, 2.038, 6.207], [5.706, 3.342, 10.122], [8.059, 7.212, 6.264], [5.516, 0.862, 5.655], [1.946, 4.403, 5.275], [9.583, 2.109, 9.804], [3.66, 3.864, 9.1], [4.969, 10.225, 7.629], [0.915, 6.415, 10.125], [4.002, 6.693, 5.105], [6.03, 8.157, 5.265], [3.838, 4.862, 6.838], [2.794, 8.249, 3.306], [6.571, 5.798, 4.49], [5.722, 1.878, 8.091], [7.208, 10.12, 4.45], [9.476, 0.319, 5.873], [4.045, 9.163, 9.584], [5.983, 1.471, 3.305], [10.165, 0.184, 8.276], [6.344, 3.517, 1.923], [0.009, 4.82, 2.194], [8.065, 4.609, 6.188], [8.929, 10.308, 0.037], [5.686, 7.568, 10.306], [8.678, 3.64, 0.978], [7.954, 1.002, 8.37], [1.283, 6.282, 3.743], [5.908, 8.035, 7.83], [2.291, 4.101, 2.781], [7.368, 1.716, 0.136], [4.202, 4.257, 1.208], [5.673, 3.404, 6.051], [10.097, 4.526, 9.687], [7.141, 3.532, 4.165], [9.352, 1.361, 1.733], [3.609, 7.21, 7.766], [6.921, 5.412, 0.482], [8.163, 5.239, 2.746], [1.021, 0.672, 10.277]], "Pd": [[8.011, 7.665, 3.573], [1.415, 2.905, 9.218], [7.746, 3.704, 8.606], [0.278, 8.806, 9.993], [3.533, 1.103, 9.313], [10.229, 8.487, 7.141], [9.601, 9.887, 3.329], [1.229, 9.867, 5.052], [6.456, 10.042, 9.766], [4.86, 9.446, 1.496], [9.231, 6.55, 0.732], [1.615, 5.216, 7.877], [3.803, 9.274, 5.624]], "Zr": [[10.283, 3.033, 7.048], [2.126, 9.623, 7.791], [3.085, 2.079, 6.543], [8.335, 8.038, 9.08], [5.262, 6.717, 2.307], [0.615, 1.986, 4.075], [3.346, 0.427, 3.392]]}}, "structure_relaxed_by_dft": {"cubic_cell_side_angstrom": 10.556, "positions_angstrom": {"B": [[9.758, 3.503, 2.968], [2.813, 7.839, 10.242], [1.124, 1.125, 8.246], [2.991, 2.745, 4.497], [7.841, 5.441, 9.658], [0.702, 0.775, 6.65], [5.399, 3.711, 8.371], [8.305, 5.444, 7.943], [2.176, 7.044, 8.912], [9.71, 6.339, 2.978], [5.621, 10.008, 3.443], [4.419, 2.985, 3.287], [4.593, 2.456, 4.955], [0.681, 7.041, 8.126], [0.233, 9.772, 1.329], [3.791, 6.527, 3.142], [1.242, 9.802, 2.826], [4.452, 9.01, 4.095], [1.089, 0.645, 1.883], [9.213, 3.285, 4.635], [8.618, 8.822, 5.089]], "Cu": [[2.569, 6.737, 1.457], [1.666, 6.944, 6.143], [4.524, 2.804, 1.133], [7.24, 10.244, 1.993], [8.117, 2.214, 3.173], [2.512, 9.457, 0.925], [7.597, 9.55, 6.822], [2.534, 1.676, 0.872], [7.716, 8.206, 0.953], [2.448, 4.28, 0.553], [4.008, 4.756, 4.419], [0.507, 2.784, 1.466], [0.422, 7.753, 2.109], [3.814, 5.98, 9.881], [6.171, 5.635, 8.127], [10.406, 7.451, 4.541], [5.831, 5.905, 5.861], [10.351, 4.978, 4.598], [10.049, 5.845, 6.933], [7.866, 2.048, 5.675], [5.836, 4.431, 10.279], [7.945, 7.042, 6.175], [5.494, 0.59, 5.339], [1.872, 4.174, 5.577], [9.257, 1.982, 9.812], [3.629, 3.407, 9.229], [5.322, 0.075, 7.772], [0.984, 5.96, 10.278], [3.947, 7.125, 5.06], [6.232, 8.447, 4.975], [4.126, 4.451, 6.965], [2.63, 8.389, 3.359], [5.877, 6.103, 3.521], [5.593, 1.893, 9.388], [7.547, 10.511, 4.329], [9.478, 0.225, 5.805], [4.353, 8.902, 9.429], [5.855, 1.483, 3.015], [9.797, 0.03, 8.277], [6.433, 3.709, 2.124], [0.52, 5.06, 2.081], [8.044, 4.572, 5.986], [9.015, 10.024, 0.05], [6.038, 7.15, 9.946], [8.682, 3.685, 1.034], [7.623, 1.065, 7.976], [1.893, 6.066, 3.841], [5.881, 8.052, 7.527], [2.456, 3.655, 2.79], [7.184, 1.707, 0.657], [4.458, 5.179, 1.722], [5.74, 2.504, 6.794], [9.787, 4.607, 9.343], [6.27, 3.667, 4.557], [9.505, 1.07, 1.676], [3.805, 6.88, 7.523], [6.823, 5.946, 1.314], [8.194, 4.905, 3.356], [0.733, 0.452, 10.24]], "Pd": [[8.031, 7.509, 3.381], [1.145, 2.841, 9.424], [7.578, 3.487, 8.543], [0.396, 8.418, 10.107], [3.239, 0.708, 9.233], [10.067, 8.464, 6.808], [9.718, 9.71, 3.381], [1.402, 9.867, 5.183], [6.751, 9.729, 9.636], [4.865, 0.246, 0.867], [9.213, 6.209, 0.812], [1.769, 5.03, 7.974], [3.909, 9.35, 6.197]], "Zr": [[10.136, 2.961, 7.052], [1.874, 9.314, 7.97], [2.949, 1.785, 6.681], [8.561, 7.662, 8.886], [5.024, 8.229, 1.763], [0.579, 1.835, 4.18], [3.324, 0.564, 3.36]]}}, "run_times": ["tight r²SCAN relaxation in our DFT code, 6 runs (100 atoms): 21 to 67 s each on 16 vCPUs (AMD EPYC, Intel Xeon).", "r²SCAN relaxations in our DFT code at a strain of each sign, 25 runs (100 atoms): 46 to 192 s each on 16 vCPUs (AMD EPYC, Intel Xeon)."]}